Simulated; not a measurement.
{"formula": "FeCo3", "space_group": "Pmma", "property": "relaxed structure and formation energy", "method": {"name": "r²SCAN", "program": "dft", "known_error": "On magnetic metals in our tests, it missed measured formation enthalpies by 0.08 eV per atom and volumes by 2% on average. Its competing phases and elements may have used any of our builds. Put on one zero, their energies agreed within 0.13 meV per atom in nine of ten, but about one magnetic run in fifty ended in another state."}, "notes": ["A learned potential took the relaxation's first steps, and DFT finished it. No distortion of lower symmetry was looked for, except any that an order of spins or orbitals brings, so the crystal may be unstable against one.", "The hull is built from a list of measured and predicted phases of these elements, in the same method. Most of those were relaxed by a learned potential and then loosely by DFT, which in a few left the potential's cell as it was.", "In our tests the cohesive energies of 22 transition metals missed by 0.4 eV per atom on average, and a compound carries its elements' errors in proportion.", "The states at the Fermi level are averaged over about 0.1 eV.", "A label such as Co1 counts that element's sites, in the structure's order.", "The formation energy is relative to ferromagnetic bcc Fe and ferromagnetic fcc Co (lower in r²SCAN than its usual form).", "r²SCAN puts the magnetic metals Cr, Fe and Co too low in energy beside many of their compounds, so one that has been made can seem unstable, most of all where that element is among its competing phases. In our tests, the formation energies of CoSb, Co₂P, Zr₂Co, HfCo₂, FeGe, FeSi and Cr₃Si lay about 0.1 to 0.2 eV per atom above measured ones, but those of Pt's alloys with Cr or Fe (CrPt₃, FePt, FePt₃ and Fe₃Pt) lay about as far below.", "r²SCAN can give a metal moments that are too large, or that the real one lacks, and can choose the wrong order."], "structure": {"cell": {"a": 2.812, "b": 3.983, "c": 7.985}, "sites": [["Fe", "2e", 0.25, 0, 0.128], ["Co", "2e", 0.25, 0, 0.626], ["Co", "2f", 0.25, 0.5, 0.3769], ["Co", "2f", 0.25, 0.5, 0.8744]], "relaxed_in": "r²SCAN", "before_relaxation": {"source": "a calculated one from the Alexandria database", "space_group": "Pmma", "cell": {"a": 2.813, "b": 3.996, "c": 8.026}, "sites": [["Fe", "2e", 0.25, 0, 0.1271], ["Co", "2e", 0.25, 0, 0.6271], ["Co", "2f", 0.25, 0.5, 0.3788], ["Co", "2f", 0.25, 0.5, 0.8736]]}}, "values": {"formation_energy_eV_per_atom": -0.08, "energy_above_hull_meV_per_atom": 30, "cohesive_energy_eV_per_atom": 4.79, "band_gap_eV": 0.0, "states_at_fermi_level_per_eV_per_atom": 0.77, "unenhanced_sommerfeld_coefficient_mJ_per_K2_per_mol_of_atoms": 1.81, "density_g_per_cm3": 8.64, "volume_Å3_per_atom": 11.18, "magnetic_order": "ferromagnetic", "kind_of_order_is_decided_in_this_method": true, "net_moment_μB_per_formula_unit": 8.58, "dimensions_of_bonding": 3, "is_polar": false, "nearest_neighbours_Å": {"Co–Co": 2.42, "Fe–Co": 2.42}, "neighbours": {"Fe": "10 Co (6 at 2.42 to 2.44 and 4 at 2.81 to 2.84 Å) and 4 Fe (2 at 2.48 and 2 at 2.81 Å)", "Co1": "2 Fe at 2.42 Å and 12 Co (4 at 2.44, 2 at 2.45 and 6 at 2.81 Å)", "Co2": "12 Co (8 at 2.42 to 2.45 and 4 at 2.81 Å) and 2 Fe at 2.81 Å", "Co3": "6 Fe (4 at 2.44 and 2 at 2.84 Å) and 8 Co (4 at 2.45 and 4 at 2.81 Å)"}, "lowest_mixture_of_other_formulas": [{"formula": "Fe3Co4", "space_group": "I4/mmm", "share_of_atoms": 0.583, "formation_energy_eV_per_atom": -0.189, "structure_is_from": "Alexandria"}, {"formula": "Co", "share_of_atoms": 0.417}], "energy_above_that_mixture_meV_per_atom": 30}, "notes_on_the_results": {"notes": ["Another structure of this formula, one from the Materials Project in space group Pm-3m, lies 67 meV per atom above the crystal."]}, "run_times": {"relaxation_and_ground_state": ["The learned potential PET-OMat, first guess at the structure, which DFT may not use (8 atoms): 8 s on 4 vCPUs (AMD EPYC).", "r²SCAN single point, 17 runs (8 atoms): from 10 s (96 k-points, spin-polarised) to 79 s (512 k-points, spin-polarised, light settings) on 4 vCPUs, summing to 9.5 min.", "r²SCAN single point, 27 runs (spin-polarised): from 7 s (16 atoms, 256 k-points, light settings) to 21 s (16 atoms, 468 k-points) on 16 vCPUs, summing to 6.1 min.", "r²SCAN relaxation, 5 runs (spin-polarised): from 13 s (8 atoms, 420 k-points, 6 steps) to 37 s (16 atoms, 468 k-points, 4 steps) on 16 vCPUs (AMD EPYC), summing to 1.8 min.", "r²SCAN single point, with its SCF unconverged (8 atoms, 512 k-points, spin-polarised, light settings): 5.5 min on 4 vCPUs (AMD EPYC).", "r²SCAN single point (8 atoms, 512 k-points, spin-polarised, light settings): 2.2 min on 16 vCPUs (Intel Xeon).", "r²SCAN single point with band energies (8 atoms, 936 k-points, bands at 408 k-points, spin-polarised): 20 s on 16 vCPUs (AMD EPYC).", "Together these used 3.8 vCPU-hours."]}}